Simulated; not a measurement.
{"formula": "YZr2Ga6", "space_group": "P6/mmm", "property": "plasma frequency and Fermi velocity", "method": {"name": "r²SCAN", "program": "The DFT code and BoltzTraP2 26.3.1", "known_error": "In our tests on 28 metals, its plasma frequencies missed the measured ones by 13% in the median and were mostly too high, most of all in the magnets Fe and FeSn, at 1.7 and 2.6 times the measured."}, "notes": ["BoltzTraP2 interpolated the bands from 108 irreducible k-points. The sums over the Fermi surface are at 300 K, without spin–orbit coupling. The plasma frequency is Drude's, unscreened. All electrons are taken to have one mean free path λ, which isn't calculated. Correlations that make electrons heavier are left out."], "structure": {"cell": {"a": 7.13, "c": 3.798}, "sites": [["Y", "1a", 0, 0, 0], ["Zr", "2c", "1/3", "2/3", 0], ["Ga", "6k", 0.3359, 0, 0.5]], "relaxed_in": "r²SCAN", "starting_structure": "a calculated one from the Alexandria database"}, "values": {"plasma_frequency_eV": 3.7, "rms_fermi_velocity_1e5_m_per_s": 5.89, "resistivity_times_mean_free_path_1e-16_ohm_m2": 22.1, "lowest_plasma_frequency_eV": 2.77, "highest_plasma_frequency_eV": 4.08, "resistivity_times_mean_free_path_along_best_axis_1e-16_ohm_m2": 18.3, "resistivity_times_mean_free_path_along_worst_axis_1e-16_ohm_m2": 37.5}, "ground_state": {"method": "r²SCAN", "program": "dft", "energy_above_hull_meV_per_atom": 65, "magnetic_order": "none"}, "notes_on_the_results": {"notes": ["The plasma frequency is 4.08 eV in the ab plane and 2.77 along c, with a root mean square of 3.70. On their own k-mesh, these sums have 0.28 states per eV and atom at the Fermi level.", "The resistivity times λ is 18.3 × 10⁻¹⁶ Ω m² in the ab plane and 37.5 along c, with a harmonic mean of 22.1."]}, "run_times": {"this_property": ["r²SCAN single point with band energies, 2 runs (9 atoms, 396 k-points): 12 s (bands at 56 k-points) and 36 s (bands at 108 k-points) on 4 vCPUs (AMD EPYC).", "r²SCAN single point with band energies (9 atoms, 396 k-points, bands at 320 k-points): 13 s on 16 vCPUs (Intel Xeon).", "BoltzTraP2, band interpolation and Boltzmann transport, 2 runs (9 atoms, 6 bands): 18 s (56 irreducible k-points) and 19 s (108 irreducible k-points) on 4 vCPUs (Intel Xeon).", "Together these used 9.1 vCPU-minutes."]}}